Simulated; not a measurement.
{"series": "The Σ55 (756)[11-2] symmetric tilt boundary in fcc crystals", "what_changes": "the crystal", "about": "These values are gathered from the members' own records, and the series may have further members that aren't given here. A pair of members is compared in the methods that have both. The methods disagree on it if two put it in opposite orders, each by more than any stated margin, and it's otherwise too close to tell if one is within that margin. Signs are counted likewise. A percentage is null where the mean size is within the margin. Agreement between methods doesn't show that they're right.", "quantities": [{"quantity": "the boundary's energy, in J/m²", "methods_and_checks": ["DFT at 0 K in the DFT code, on the lowest form that a search with potentials found, but for any that was set aside. r²SCAN relaxed it, and PBEsol and RPBE are single points, scaled to their own bulk volumes. The parted faces keep the boundary's repeat, with no larger reconstruction, and may keep part of the boundary. This sort missed its lab check, of clean boundaries in metals. The median of three of our higher-energy boundaries stood for a polycrystal. The energies were measured hot, and ours are at 0 K. Works of separation are unchecked."], "members": [{"member": "Al", "r²SCAN": 0.548, "PBEsol": 0.466, "RPBE": 0.414}, {"member": "Cu", "r²SCAN": 0.733, "PBEsol": 0.767, "RPBE": 0.598}, {"member": "Ir", "r²SCAN": 1.562, "PBEsol": 1.658, "RPBE": 1.41}, {"member": "Rh", "r²SCAN": 1.23, "PBEsol": 1.341, "RPBE": 1.098}], "agreement": {"margin": 0.02, "all methods": {"on_each_member's_sign": {"agree": 4, "disagree": 0}, "on_each_pair's_order": {"agree": 6, "disagree": 0}}, "PBEsol against r²SCAN": {"on_each_member's_sign": {"agree": 4, "disagree": 0}, "on_each_pair's_order": {"agree": 6, "disagree": 0}, "mean_difference": 0.0397, "mean_absolute_difference_as_percent_of_the_mean_size": 7.9, "mean_absolute_difference_in_changes_between_members_as_percent_of_their_mean_size": 18.1}, "RPBE against r²SCAN": {"on_each_member's_sign": {"agree": 4, "disagree": 0}, "on_each_pair's_order": {"agree": 6, "disagree": 0}, "mean_difference": -0.138, "mean_absolute_difference_as_percent_of_the_mean_size": 13.6, "mean_absolute_difference_in_changes_between_members_as_percent_of_their_mean_size": 1.7}}}, {"quantity": "the work of separation, in J/m²", "methods_and_checks": ["DFT at 0 K in the DFT code, on the lowest form that a search with potentials found, but for any that was set aside. r²SCAN relaxed it, and PBEsol and RPBE are single points, scaled to their own bulk volumes. The parted faces keep the boundary's repeat, with no larger reconstruction, and may keep part of the boundary. This sort missed its lab check, of clean boundaries in metals. The median of three of our higher-energy boundaries stood for a polycrystal. The energies were measured hot, and ours are at 0 K. Works of separation are unchecked."], "members": [{"member": "Al", "r²SCAN": 1.46, "PBEsol": 1.62, "RPBE": 1.2}, {"member": "Cu", "r²SCAN": 2.69, "PBEsol": 2.82, "RPBE": 1.86}, {"member": "Ir", "r²SCAN": 4.01, "PBEsol": 4.27, "RPBE": 3.22}, {"member": "Rh", "r²SCAN": 3.67, "PBEsol": 3.98, "RPBE": 2.87}], "agreement": {"margin": 0.04, "all methods": {"on_each_member's_sign": {"agree": 4, "disagree": 0}, "on_each_pair's_order": {"agree": 6, "disagree": 0}}, "PBEsol against r²SCAN": {"on_each_member's_sign": {"agree": 4, "disagree": 0}, "on_each_pair's_order": {"agree": 6, "disagree": 0}, "mean_difference": 0.215, "mean_absolute_difference_as_percent_of_the_mean_size": 7.3, "mean_absolute_difference_in_changes_between_members_as_percent_of_their_mean_size": 7.4}, "RPBE against r²SCAN": {"on_each_member's_sign": {"agree": 4, "disagree": 0}, "on_each_pair's_order": {"agree": 6, "disagree": 0}, "mean_difference": -0.67, "mean_absolute_difference_as_percent_of_the_mean_size": 22.7, "mean_absolute_difference_in_changes_between_members_as_percent_of_their_mean_size": 19.9}}}, {"quantity": "the excess volume, in Å³/Å²", "methods_and_checks": ["DFT at 0 K in the DFT code, on the lowest form that a search with potentials found, but for any that was set aside. r²SCAN relaxed it, and PBEsol and RPBE are single points, scaled to their own bulk volumes. The parted faces keep the boundary's repeat, with no larger reconstruction, and may keep part of the boundary. This sort missed its lab check, of clean boundaries in metals. The median of three of our higher-energy boundaries stood for a polycrystal. The energies were measured hot, and ours are at 0 K. Works of separation are unchecked."], "members": [{"member": "Al", "r²SCAN": 0.33}, {"member": "Cu", "r²SCAN": 0.2}, {"member": "Ir", "r²SCAN": 0.26}, {"member": "Rh", "r²SCAN": 0.21}]}]}